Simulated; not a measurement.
{"formula": "Cr2Th3N6", "space_group": "I4/mmm", "property": "band gap", "method": {"name": "HSE06, without phonons or spin–orbit coupling", "program": "dft", "known_error": "In our tests HSE06 left no gap in two magnets that are measured to have one of about 1 eV or more."}, "notes": ["The calculation keeps the crystal's symmetry, so it could miss a gap that needs orbitals or charges to order, or atoms to pair.", "The remaining notes are on the crystal's structure and ground state.", "r²SCAN can give a metal moments that are too large, or that the real one lacks, and can choose the wrong order."], "caution": "The crystal's structure or ground state is in some doubt; see the notes after the results.", "values": {"band_gap_eV": 0.0}, "structure": {"cell": {"a": 3.864, "c": 19.387}, "sites": [["Cr", "4e", 0, 0, 0.4057], ["Th", "2a", 0, 0, 0], ["Th", "4e", 0, 0, 0.1791], ["N", "4e", 0, 0, 0.2995], ["N", "8g", 0, 0.5, 0.0865]], "relaxed_in": "r²SCAN", "starting_structure": "a calculated one from the Alexandria database"}, "ground_state": {"method": "r²SCAN", "program": "dft", "energy_above_hull_meV_per_atom": 9, "band_gap_eV": 0.0, "band_gap_with_spin_orbit_eV": 0.0, "magnetic_order": "antiferromagnetic"}, "notes_on_the_results": {"notes": ["The remaining notes are on the crystal's structure and ground state.", "Against the structure on which the magnetic orders were first compared, the lowest one's relaxation strains the crystal by up to 1.1% and shifts atoms by up to 0.09 Å."]}, "run_times": {"this_property": ["HSE06 single point with band energies (22 atoms, 75 k-points, bands at 14 k-points, spin-polarised): 21 min on 16 vCPUs (AMD EPYC).", "PBEsol+U single point, 6 runs (22 atoms, 15 k-points, spin-polarised): 19 to 43 s each on 4 vCPUs (Intel Xeon), summing to 2.8 min.", "PBEsol+U search for the lowest filling of the orbitals (22 atoms, 15 k-points, spin-polarised, light settings): 2.7 min on 4 vCPUs (Intel Xeon).", "HSE06 single point with band energies (22 atoms, 75 k-points, bands at 14 k-points, spin-polarised): 2.1 min on 32 vCPUs (Intel Xeon).", "Together these used 7.2 vCPU-hours."]}}